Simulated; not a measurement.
{"formula": "Hf2Ti3Fe2", "space_group": "C2/m", "property": "orbital make-up of the electronic states", "method": {"name": "r²SCAN, with Löwdin's projections of the states", "program": "our DFT code", "known_error": "In our tests on 61 crystals, our DFT code and VASP agreed within 0.05 eV on a centre and 1 point on a share nine times in ten, but another choice of orbitals often changes a share by 10 to 60% of itself, and typically moves a centre by 0.1 eV, or by 0.3 for an early metal's d and 0.7 for a metal's p."}, "notes": ["Our DFT code projects the states on free atoms' orbitals, made orthogonal by Löwdin's method, and our own script averages over energy, so counts and shares are approximate.", "A shell's centre is the mean energy of the middle 80% of its filled states, over all its element's atoms, and its marks are the means around their 10% and 90% points. Its count includes its share of the bonds, so a formally empty shell has one too.", "Energies are from the Fermi level, and states are counted down to −12 eV, or −17 for Hf 5d and Ti 3d. A shell may have gaps between its marks, so its centre is a mean and needn't be a level. Weight in a distant band can pull a mark far out, and the centre too.", "Densities of states are of both spins, and are converged to about 5%, except beside narrow peaks and in dips. Those at the Fermi level are averaged over about 0.1 eV, so beside a steep edge they take in its tail.", "The rest of the states lies in shells that aren't named, such as most elements' outer s, or in no orbital, as between the atoms. Most metals' empty p shells aren't projected on, so their neighbours' counts and shares take in part of that weight.", "These states are calculated without spin–orbit coupling, which would split Hf 5d.", "The remaining notes are on the crystal's structure and ground state.", "r²SCAN puts the magnetic metals Cr, Fe and Co too low in energy beside many of their compounds, so one that has been made can seem unstable, most of all where that element is among its competing phases.", "r²SCAN can give a metal moments that are too large, or that the real one lacks, and can choose the wrong order."], "structure": {"cell": {"a": 10.562, "b": 3.141, "c": 7.737, "beta": 114.92}, "sites": [["Hf", "4i", 0.3504, 0, 0.1937], ["Ti", "2a", 0, 0, 0], ["Ti", "4i", 0.1207, 0, 0.4388], ["Fe", "4i", 0.3336, 0, 0.7668]], "relaxed_in": "r²SCAN", "starting_structure": "a calculated one from the Alexandria database"}, "values": {"filled_shells": {"Hf 5d": {"electrons_per_atom": 3.2, "centre_eV": -1.77, "lower_mark_eV": -3.5, "upper_mark_eV": -0.3}, "Ti 3d": {"electrons_per_atom": 2.9, "centre_eV": -1.59, "lower_mark_eV": -3.2, "upper_mark_eV": -0.3}, "Fe 3d": {"electrons_per_atom": 6.9, "centre_eV": -1.93, "lower_mark_eV": -3.1, "upper_mark_eV": -0.8}}, "states_at_the_fermi_level_per_eV_per_atom": 0.99, "mean_states_per_eV_per_atom_in_ranges_from_the_fermi_level": {"−1.5 to 0 eV": 1.25, "−0.3 to 0 eV": 1.02, "0 to 0.3 eV": 1.01, "0 to 1.5 eV": 1.06}, "shares_at_the_fermi_level_percent": {"Ti 3d": 38, "Hf 5d": 29, "Fe 3d": 16, "the rest": 16}, "states_at_the_fermi_level_per_eV_per_atom_of_its_element": {"Hf 5d": 1.02, "Ti 3d": 0.88, "Fe 3d": 0.56}}, "ground_state": {"method": "r²SCAN", "program": "our DFT code", "energy_above_hull_meV_per_atom": 99, "magnetic_order": "antiferromagnetic"}, "notes_on_the_results": {"notes": ["Within 1.5 eV of the Fermi level the density of states, per eV and atom and averaged over about 0.1 eV, is highest (1.65) at −0.85 eV. Within 1.5 eV of the Fermi level it is lowest (0.76) at +0.45 eV."]}, "run_times": {"this_property": ["Our DFT code, r²SCAN single point with density of states (14 atoms, 576 k-points, 3,087-point k-mesh for the density of states, spin-polarised): 3.6 min on 16 vCPUs (AMD EPYC)."]}}